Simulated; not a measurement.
{"formula": "Sr2Au3Si", "space_group": "Pmm2", "property": "surface energy and work function", "of": {"face": "(0 0 1)", "terminations": ["half a plane of Sr, with Au at 1.61 Å beneath it as cut", "half a plane of Sr, with Au at 1.22 Å beneath it as cut"]}, "method": {"name": "r²SCAN on a slab", "program": "dft", "known_error": "In our r²SCAN tests, work functions were 0.2 eV too low on average and up to 0.7 (37 faces of 16 crystals), and five elements' mean surface energies within 21% of measurement; compounds' are untested."}, "notes": ["The surface stress is rough: in our test on one face of a metal, it went from 0.8 to 1.9 N/m with the mesh and the thickness.", "The cut leaves half of one plane on each side, and a face that ends in a whole plane can have very different values.", "The cut breaks 26.6 Sr–Au (3.31 to 3.53 Å), 5.3 Au–Au (2.83 Å) and 5.3 Sr–Si (3.29 Å) bonds per nm², for the two new faces together.", "The slab's two sides differ, so its energy and stress are their means, and any pair of numbers is in the order of the terminations.", "The slab is bare and stoichiometric. A learned potential (PET-OMat) chose its cut and starting positions, from which r²SCAN relaxed it, with its middle held. A reconstruction may have been missed, and no other thickness was tried.", "The values leave out spin–orbit coupling."], "values": {"mean_surface_energy_J_per_m2": 0.93, "work_function_eV": [2.18, 1.97], "mean_tensile_surface_stress_averaged_over_directions_N_per_m": 0.4, "outer_atoms_move_out_from_slab_middle_A": [{"Sr": -0.73}, {"Sr": -0.35}]}, "structure": {"cell": {"a": 4.137, "b": 4.548, "c": 7.907}, "sites": [["Sr", "1a", 0, 0, 0], ["Sr", "1b", 0, 0.5, 0.4862], ["Au", "1c", 0.5, 0, 0.332], ["Au", "1c", 0.5, 0, 0.6898], ["Au", "1d", 0.5, 0.5, 0.1251], ["Si", "1d", 0.5, 0.5, 0.8103]], "relaxed_in": "r²SCAN", "starting_structure": "a calculated one from the Alexandria database", "slab": {"atoms": 24, "thickness_A": 15.8, "surface_cell": {"a": 6.15, "b": 6.15, "gamma": 84.6}}}, "ground_state": {"method": "r²SCAN", "program": "dft", "energy_above_hull_meV_per_atom": 31, "magnetic_order": "none"}, "notes_on_the_results": {"notes": ["Relaxing forms new Si–Si bonds of 2.52 Å.", "Another cut of this face gives 0.92 J/m², as the mean of its two sides."]}, "run_times": {"this_property": ["The learned potential PET-OMat, first guess at the structure, which DFT may not use (6 atoms): 8 s on 4 vCPUs (AMD EPYC).", "The learned potential PET-OMat, screening and relaxations of candidate slabs, 3 runs (at most 112 atoms): from 37 s (1 face) to 2.6 min (12 faces) on 16 vCPUs (AMD EPYC), summing to 4.2 min.", "r²SCAN relaxation in a fixed cell, 5 runs (cell with vacuum): from 15 s (12 atoms, 72 k-points, 4 steps) to 5.2 min (60 atoms, 18 k-points, 7 steps) on 16 vCPUs, summing to 13 min.", "r²SCAN single point, 9 runs: from 12 s (6 atoms, 1,512 k-points) to 4.6 min (48 atoms, 49 k-points, cell with vacuum) on 16 vCPUs, summing to 17 min.", "Together these used 9.0 vCPU-hours.", "These runs were for 5 cuts of its faces together."]}}